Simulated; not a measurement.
{"series": "cyclo[CH(SiH2)CHCHCHCH]* → (Cp)* + SiH2* (Cp is cyclopentadienyl, C5H5), on the clean faces of conductors", "what_changes": "the face", "about": "These values are gathered from the members' own records, and the series may have further members that aren't given here. A pair of members is compared in the methods that have both. The methods disagree on it if two put it in opposite orders, each by more than any stated margin, and it's otherwise too close to tell if one is within that margin. Signs are counted likewise. A percentage is null where the mean size is within the margin. Agreement between methods doesn't show that they're right.", "quantities": [{"quantity": "the reaction's energy, in eV", "methods_and_checks": ["Plane-wave PAW DFT. rev-vdW-DF2 made the structures and vibrations, from starts that learned potentials proposed, and r²SCAN+rVV10, optB88-vdW and RPBE are single points on those structures. optB88-vdW is close kin to rev-vdW-DF2, so their agreement shows little, and RPBE has no dispersion, so it binds large fragments too weakly. A star marks what is adsorbed. Each fragment is alone in its cell on a clean face, where a film that grows is crowded and rough. Energies are electronic, with no zero-point energy unless they say so. Against 9 binding energies of H, O and small molecules on Ru, Rh and Ir, derived from measurements, the mean absolute error was 0.33 eV (29% of the mean size) in rev-vdW-DF2, 0.49 (43%) in r²SCAN+rVV10, 0.33 (29%) in optB88-vdW and 0.29 (25%) in RPBE. In rev-vdW-DF2, all of them were too strong. RPBE's error is mostly that of NH₃ and two alkanes, which it binds too weakly or not at all. In rev-vdW-DF2, 7 differences between them of over 0.2 eV (0.61 on average) were 25% off, and 100% had the right sign. So rev-vdW-DF2 missed our pass mark (0.2 eV and 25%, with differences under 50% off and 85% right in sign). Trends between faces are barely tested. No measured case had a halogen, a precursor or a large ligand, or was on Mo or a compound."], "members": [{"member": "C49-TiSi₂(021)", "rev-vdW-DF2": 0.08, "r²SCAN+rVV10": 0.05, "optB88-vdW": -0.03, "RPBE": -0.08}, {"member": "C54-TiSi₂(111)", "note": "(Cp)* moves an atom of the slab by 1.39 Å, so it doesn't simply lie on the face as that was cut.", "rev-vdW-DF2": -0.32, "r²SCAN+rVV10": -0.32, "optB88-vdW": -0.37, "RPBE": -0.2}, {"member": "C54-TiSi₂(131)", "rev-vdW-DF2": -1.23, "r²SCAN+rVV10": -1.27, "optB88-vdW": -1.33, "RPBE": -1.47}, {"member": "CoSi(100)", "rev-vdW-DF2": 0.46, "r²SCAN+rVV10": 0.43, "optB88-vdW": 0.38, "RPBE": 0.26}, {"member": "CoSi₂(110)", "rev-vdW-DF2": -0.01, "r²SCAN+rVV10": -0.11, "optB88-vdW": 0.18, "RPBE": 0.12}, {"member": "CoSi₂(111)", "rev-vdW-DF2": -0.15, "r²SCAN+rVV10": -0.23, "optB88-vdW": -0.15, "RPBE": -0.17}, {"member": "CsCl-type RuSi(110)", "rev-vdW-DF2": 0.58, "r²SCAN+rVV10": 0.68, "optB88-vdW": 0.5, "RPBE": 0.49}, {"member": "HfSi(210)", "rev-vdW-DF2": -0.73, "r²SCAN+rVV10": -0.74, "optB88-vdW": -0.82, "RPBE": -1.02}, {"member": "IrSi(011)", "rev-vdW-DF2": 0.32, "r²SCAN+rVV10": 0.3, "optB88-vdW": 0.23, "RPBE": 0.06}, {"member": "MnP-type RhSi(011)", "rev-vdW-DF2": 0.61, "r²SCAN+rVV10": 0.71, "optB88-vdW": 0.53, "RPBE": 0.37}, {"member": "Mo₃Si(110)", "rev-vdW-DF2": -0.04, "r²SCAN+rVV10": -0.08, "optB88-vdW": -0.05, "RPBE": -0.14}, {"member": "Mo₅Si₃(110)", "rev-vdW-DF2": 0.52, "r²SCAN+rVV10": 0.58, "optB88-vdW": 0.51, "RPBE": 0.53}, {"member": "NbSi₂(10-12)", "rev-vdW-DF2": 0.27, "r²SCAN+rVV10": 0.27, "optB88-vdW": 0.31, "RPBE": -0.04}, {"member": "NiSi(010)", "rev-vdW-DF2": -0.28, "r²SCAN+rVV10": -0.47, "optB88-vdW": -0.26, "RPBE": -0.44}, {"member": "NiSi(111)", "rev-vdW-DF2": -0.32, "r²SCAN+rVV10": -0.38, "optB88-vdW": -0.38, "RPBE": -0.51}, {"member": "NiSi₂(111)", "rev-vdW-DF2": 0.4, "r²SCAN+rVV10": 0.48, "optB88-vdW": 0.43, "RPBE": 0.22}, {"member": "PtSi(011)", "rev-vdW-DF2": 0.55, "r²SCAN+rVV10": 0.49, "optB88-vdW": 0.63, "RPBE": 0.41}, {"member": "ScSi(010)", "rev-vdW-DF2": -0.85, "r²SCAN+rVV10": -0.9, "optB88-vdW": -0.79, "RPBE": -0.93}, {"member": "TaSi₂(10-12)", "rev-vdW-DF2": 0.4, "r²SCAN+rVV10": 0.4, "optB88-vdW": 0.44, "RPBE": 0.14}, {"member": "TiSi(210)", "rev-vdW-DF2": -0.55, "r²SCAN+rVV10": -0.46, "optB88-vdW": -0.55, "RPBE": -0.49}, {"member": "Ti₅Si₃(0001)", "note": "cyclo[CH(SiH2)CHCHCHCH]* has no spin in r²SCAN+rVV10, which would make the slab a stronger magnet. Its energy includes rev-vdW-DF2's change with spin less the clean slab's, of -0.01 eV. cyclo[CH(SiH2)CHCHCHCH]* had the program's warning on its electronic state: unconfirmed state. (Cp)* has no spin in r²SCAN+rVV10, which would make the slab a stronger magnet. Its energy includes rev-vdW-DF2's change with spin less the clean slab's, of -0.02 eV. (Cp)* had the program's warning on its electronic state: unconfirmed state. SiH2* has no spin in r²SCAN+rVV10, which would make the slab a stronger magnet. Its energy includes rev-vdW-DF2's change with spin less the clean slab's, of -0.01 eV. SiH2* had the program's warning on its electronic state: unconfirmed state.", "rev-vdW-DF2": -1.04, "optB88-vdW": -0.94, "RPBE": -0.57}, {"member": "ZrSi₂(021)", "rev-vdW-DF2": -0.24, "r²SCAN+rVV10": -0.26, "optB88-vdW": -0.24, "RPBE": -0.28}, {"member": "hexagonal MoSi₂(10-11)", "rev-vdW-DF2": 0.37, "r²SCAN+rVV10": 0.37, "optB88-vdW": 0.32, "RPBE": 0.1}, {"member": "tetragonal MoSi₂(110)", "rev-vdW-DF2": 0.12, "r²SCAN+rVV10": 0.06, "optB88-vdW": 0.1, "RPBE": 0.06}, {"member": "tetragonal MoSi₂(112)", "note": "cyclo[CH(SiH2)CHCHCHCH]* moves an atom of the slab by 0.96 Å, so it doesn't simply lie on the face as that was cut. (Cp)* moves an atom of the slab by 1.29 Å, so it doesn't simply lie on the face as that was cut.", "rev-vdW-DF2": 0.32, "r²SCAN+rVV10": 0.28, "optB88-vdW": 0.26, "RPBE": 0.06}, {"member": "δ-Ni₂Si(100)", "rev-vdW-DF2": 0.26, "r²SCAN+rVV10": 0.27, "optB88-vdW": 0.23, "RPBE": 0.23}]}, {"quantity": "the barrier, as the rise from the reactants to the highest of them, the top and the products, in eV"}]}